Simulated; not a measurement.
{"formula": "Ca3Sn2N2", "space_group": "I4/mmm", "property": "optical response and colour of a metal", "method": {"name": "r²SCAN", "program": "dft", "known_error": "In our tests on 21 metals, its reflectance near 633 nm missed the measured one by 4 percentage points in the median, but by 19 to 28 in copper, TiN and AuAl₂, and in an earlier test by 38 in VN."}, "notes": ["The spectrum is that of independent particles, without local fields or spin–orbit coupling. The free electrons' damping isn't calculated, but taken as 0.1 eV. The transitions between bands are smeared by 0.1 eV, and their lifetimes, which would smooth peaks and dips, are left out.", "A reflectance is a flat surface's at normal incidence, and the colour is that of its mirror reflection in daylight. They and ε are means over polarisations. The film is free-standing and has that mean ε, and the sunlight is AM1.5G. The sphere is far smaller than the wavelength, and a value for a range is a mean over photon energy. The dip is the lowest clear local minimum from 390 to 750 nm, and its place is only rough.", "The lowest plasmon is taken as the first energy at which ε₁ rises through zero with an ε₂ under 2, or under 5 if that zero is sharp. The strongest peak of energy loss can lie far higher. Over 8 eV ε₁ often grazes zero, so the plasmon can be many eV wide, and another zero could have counted. Its energy hasn't been tested against measurement."], "structure": {"cell": {"a": 3.594, "c": 21.69}, "sites": [["Ca", "2a", 0, 0, 0], ["Ca", "4e", 0, 0, 0.1986], ["Sn", "4e", 0, 0, 0.403], ["N", "4e", 0, 0, 0.3082]], "relaxed_in": "r²SCAN", "starting_structure": "a calculated one, made by putting other elements into a structure from the Materials Project or the Crystallography Open Database and relaxing it with the learned potential PET-OMat"}, "values": {"unscreened_plasma_energy_of_free_electrons_eV": 4.14, "least_unscreened_plasma_energy_over_polarisations_eV": 1.75, "polarisation_of_plasmon_and_onset": "across c", "lowest_plasmon_eV": 12.96, "interband_onset_eV": null, "reflectance_percent": {"450 nm": 37, "550 nm": 31, "633 nm": 40, "650 nm": 43}, "permittivity_at_633_nm": {"ε1": 2.7, "ε2": 3.9}, "dip_in_reflectance": {"wavelength_nm": 530, "reflectance_percent": 31}, "interband_ε2": {"0.5 eV": 38, "0.75 eV": 17, "1 eV": 13, "1.25 eV": 6.7, "1.5 eV": 4.0, "2 eV": 4.0, "3 eV": 9.6, "5 eV": 5.7}, "colour_CIELAB": {"L*": 64, "a*": 7, "b*": -5, "C*": 9}, "sunlight_absorbed_by_an_opaque_piece_percent": 49, "daylight_through_a_10_nm_film_percent": 57, "width_of_hyperbolic_range_eV": 0.91, "absorption_of_a_small_sphere_in_water_um2_per_um3": {"400 to 700 nm": 24, "700 to 1350 nm": 8.4}, "mean_interband_ε2_from_800_to_2500_nm": 14}, "ground_state": {"method": "r²SCAN", "program": "dft", "energy_above_hull_meV_per_atom": 1, "magnetic_order": "none"}, "notes_on_the_results": {"notes": ["The free electrons' plasma energy is 4.14 eV (4.9 across c and 1.8 along c). The plasmon is given for light polarised across c, where the crystal conducts best. That polarisation's ε₁ first rises through zero at 2.17 eV, but with an ε₂ of 5.1 that is too damped to count as a plasmon. The lowest zero that is sharp, or has little loss, is the plasmon at 12.96 eV.", "Up to 8 eV, the mean ε₂ of the transitions between bands has local peaks of 37 at 0.5 eV, 12 at 3.2 eV, 7.5 at 5.4 eV and 4.6 at 6.6 eV. For light polarised across c, the ε₂ of the transitions between bands is already over 1 at 0.3 eV, the lowest energy that is looked at, so no onset is given. A clear window, in which it stays under 1 just above the plasmon, is looked for only where the plasmon lies under 5 eV.", "At 633 nm, by axis, ε is −2.3 + 4.2i across c and 12 + 3.4i along c. Depending on the polarisation, it reflects 44% across c and 32% along c, a contrast of 12 points.", "Between 0.5 and 5 eV, a small sphere of it in water absorbs with its most prominent peak at 3.88 eV, where its cross-section for each volume is 60 μm² per μm³ and ε is −0.71 + 4.1i for the polarisation that absorbs most. The sphere's plasmon needs ε₁ near −3.5 and a small ε₂.", "From 0.88 eV to 1.79 eV the crystal is hyperbolic: ε₁ is negative for one polarisation and positive for another, and in both larger in size than ε₂. The loss matters least at 1.42 eV, where ε is −12 + 6.0i across c and 7.4 + 3.6i along c. Its lower end is set by the positive ε₁, and just beyond it ε is 3.0 + 3.1i along c. Its upper end is set by the negative ε₁, and just beyond it ε is −4.6 + 4.6i across c."]}, "run_times": {"this_property": ["r²SCAN single point with independent-particle optics (7 atoms, 576 k-points, 56 empty bands): 5.2 min on 4 vCPUs (AMD EPYC)."]}}